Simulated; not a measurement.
{"formula": "MgIn2SnO6", "space_group": "R3", "property": "effective masses", "method": {"name": "r²SCAN without spin–orbit coupling or phonons, as the bare bands' conductivity masses, averaged over each edge's carriers at 300 K", "program": "The DFT code and BoltzTraP2 26.3.1", "known_error": "We have no test on bands as narrow as its holes', whose masses depend strongly on the functional, and whose real carriers often hop as small polarons, while in our tests the electrons' masses of 12 semiconductors were 8% off HSE06's."}, "notes": ["A carrier's mass is the harmonic mean over directions.", "The distance to the next band is the least at one k-point, among the states within 0.1 eV of the edge.", "Coordinates of k are in the reciprocal axes of the conventional cell.", "The remaining notes are on the crystal's structure and ground state.", "The gap in r²SCAN is typically 20 to 30% too narrow, by our tests."], "structure": {"cell": {"a": 5.382, "c": 14.298}, "sites": [["Mg", "3a", 0, 0, 0], ["In", "3a", 0, 0, 0.2148], ["In", "3a", 0, 0, 0.7151], ["Sn", "3a", 0, 0, 0.5041], ["O", "9b", 0.0169, 0.7134, 0.6021], ["O", "9b", 0.0214, 0.3772, 0.7702]], "relaxed_in": "r²SCAN", "starting_structure": "a calculated one from the Alexandria database"}, "values": {"electron_mass_mₑ": 0.25, "electron_masses_by_direction_mₑ": {"in the ab plane": 0.25, "along c": 0.26}, "electron_density_of_states_mass_mₑ": 0.25, "effective_density_of_conduction_states_at_300_K_per_cm3": 3.1e+18, "conduction_bottom_at": "Γ", "distance_to_the_next_conduction_band_eV": 3.68, "hole_mass_mₑ": 3.1, "hole_masses_by_direction_mₑ": {"in the ab plane": 3.1, "along c": 3.0}, "hole_density_of_states_mass_mₑ": 10, "effective_density_of_valence_states_at_300_K_per_cm3": 8.3e+20, "valence_top_at": "near k = (0.34, −0.13, 0.19)", "distance_to_the_next_valence_band_eV": 0.0}, "ground_state": {"method": "r²SCAN", "program": "dft", "energy_above_hull_meV_per_atom": 19, "magnetic_order": "none"}, "run_times": {"this_property": ["r²SCAN single point with band energies, 2 runs (10 atoms, 98 k-points): 8 s (bands at 1 k-point) and 15 s (bands at 78 k-points) on 4 vCPUs (AMD EPYC).", "r²SCAN single point with band energies, 4 runs (10 atoms, 98 k-points): from 10 s (bands at 263 k-points) to 15 s (bands at 320 k-points) on 16 vCPUs (AMD EPYC), summing to 50 s.", "BoltzTraP2, band interpolation and Boltzmann transport (10 atoms, 6 bands, 588 irreducible k-points): 9 s on 4 vCPUs (Intel Xeon).", "Together these used 15 vCPU-minutes."]}}